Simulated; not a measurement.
{"formula": "Ni2NbSn", "space_group": "Fm-3m", "property": "relaxed structure and ground state", "method": {"name": "optB86b-vdW", "program": "VASP 6.6.1", "in_general": "The crystal is relaxed with density functional theory in VASP, a plane-wave PAW code, using optB86b-vdW, a nonlocal van der Waals functional, with spin. DFT starts from a learned potential's guess (PET-MAD or PET-OMat) where that lies near the starting structure, and from the starting structure too where the guess goes far. A few collinear magnetic orders are tried wherever a moment survives, and the relaxation keeps the starting symmetry unless such an order lowers it. All this is at 0 K, for perfectly ordered crystals, without zero-point energy, spin–orbit coupling or a Hubbard U. VASP gives the energies, forces and stresses, and our own optimiser moves the atoms and the cell, with the stress corrected for the finite cutoff."}, "values": {"volume_Å3_per_atom": 14.59, "density_g_per_cm3": 9.36, "formation_energy_eV_per_atom": -0.221, "band_gap_eV": 0.0, "magnetic_order": "none"}, "structure": {"cell": {"a": 6.158}, "sites": [["Ni", "8c", 0.25, 0.25, 0.25], ["Nb", "4a", 0, 0, 0], ["Sn", "4b", 0.5, 0.5, 0.5]], "relaxed_in": "optB86b-vdW", "starting_structure": "a measured one from the Crystallography Open Database", "before_relaxation": {"space_group": "Fm-3m", "cell": {"a": 6.179}, "sites": [["Ni", "8c", 0.25, 0.25, 0.25], ["Nb", "4a", 0, 0, 0], ["Sn", "4b", 0.5, 0.5, 0.5]]}}, "measured": ["Measured at an unlisted temperature: a = 6.179 Å (Wernick et al., Materials Letters 2, 90, 1983; COD 1539316). The relaxed volume is 1.0% smaller."], "notes_on_the_results": {"notes": ["Relaxed Ni₂NbSn: space group Fm-3m, 4 atoms in the primitive cell, 14.59 Å³ per atom, 9.36 g/cm³", "Neighbours: Ni has 4 Sn at 2.67 Å, 4 Nb at 2.67 Å and 6 Ni at 3.08 Å. Nb has 8 Ni at 2.67 Å and 6 Sn at 3.08 Å. Sn has 8 Ni at 2.67 Å and 6 Nb at 3.08 Å.", "Formation energy: −0.221 eV per atom, from ferromagnetic fcc Ni (space group Fm-3m), bcc Nb (space group Im-3m) and white Sn (space group I4_1/amd; optB86b-vdW puts this form 23 meV per atom lower than grey Sn).", "Magnetism: no moments. No lower state came from starting with parallel or opposed spins.", "Band gap (optB86b-vdW): none, so it is a metal. The density of states at the Fermi level, averaged over about 0.1 eV, is 0.59 per eV per atom."]}, "run_times": {"this_calculation": ["VASP, optB86b-vdW single point, 8 runs (light settings): from 32 s (4 atoms, 432 k-points) to 3.2 min (8 atoms, 256 k-points, spin-polarised) on 16 vCPUs, summing to 9.8 min.", "The learned potential PET-OMat, finite-difference Hessian to precondition DFT's relaxation, 2 runs (4 atoms): 9 to 10 s each on 4 vCPUs (Intel Xeon).", "VASP, optB86b-vdW relaxation, 2 runs (4 atoms): 1.7 min (7×7×7 k-mesh, 4 steps) and 5.2 min (12×12×12 k-mesh, 6 steps) on 16 vCPUs (AMD EPYC).", "VASP, optB86b-vdW single point with band energies (4 atoms, 9×9×9 k-mesh, bands at 72 k-points): 73 s on 16 vCPUs (AMD EPYC).", "Together these used 4.8 vCPU-hours."]}}